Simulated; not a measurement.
{"formula": "Y3Fe", "space_group": "Pnma", "property": "magnetic ordering temperature, exchange couplings and magnons", "method": {"name": "r²SCAN linear response, with a classical Monte Carlo", "program": "The DFT code and UppASD 6.0.2"}, "notes": ["The spins are turned slightly, with all the electrons free to relax, and the energy is mapped on E = −Σ J e·e over pairs of unit vectors, so a positive J favours parallel spins.", "The response is on a k-mesh of 250 points, with 172 empty bands and a smearing of 0.1 eV.", "The Curie–Weiss temperature is much rougher than an ordering temperature, and can have the wrong sign where couplings compete.", "A coupling's neighbours are the number of such pairs that an atom of its first site has, on average.", "An element's sites are numbered as they come in the structure.", "The remaining notes are on the crystal's structure and ground state.", "r²SCAN puts the magnetic metals Cr, Fe and Co too low in energy beside many of their compounds, so one that has been made can seem unstable, most of all where that element is among its competing phases.", "r²SCAN can give a metal moments that are too large, or that the real one lacks, and can choose the wrong order."], "caution": "Some of these results are doubtful; see the notes after them.", "structure": {"cell": {"a": 7.265, "b": 9.333, "c": 6.455}, "sites": [["Y", "4c", 0.0437, 0.25, 0.1281], ["Y", "8d", 0.1781, 0.0625, 0.6704], ["Fe", "4c", 0.389, 0.25, 0.9631]], "relaxed_in": "r²SCAN", "starting_structure": "a calculated one from the Alexandria database"}, "values": {"neel_temperature_K": 299, "mean_field_temperature_K": 408, "curie_weiss_temperature_K": -335, "model_keeps_the_order": true, "magnon_bandwidth_meV": 98, "fastest_magnon_speed_km_per_s": 44, "slowest_magnon_speed_km_per_s": 30, "mean_spins_within_spheres_μB": {"Fe": 2.43}, "chief_couplings": [{"pair": "Fe–Fe", "distance_Å": 4.56, "neighbours": 2, "spins": "opposed", "J_meV": -5.9}, {"pair": "Fe–Fe", "distance_Å": 4.96, "neighbours": 2, "spins": "opposed", "J_meV": -23.7}, {"pair": "Fe–Fe", "distance_Å": 5.19, "neighbours": 2, "spins": "opposed", "J_meV": -15.7}, {"pair": "Fe–Fe", "distance_Å": 6.45, "neighbours": 2, "spins": "parallel", "J_meV": 5.5}, {"pair": "Fe–Fe", "distance_Å": 7.34, "neighbours": 2, "spins": "opposed", "J_meV": -2.8}, {"pair": "Fe–Fe", "distance_Å": 7.73, "neighbours": 4, "spins": "parallel", "J_meV": -1.4}, {"pair": "Fe–Fe", "distance_Å": 10.09, "neighbours": 2, "spins": "opposed", "J_meV": -1.7}]}, "ground_state": {"method": "r²SCAN", "program": "dft", "energy_above_hull_meV_per_atom": 132, "magnetic_order": "antiferromagnetic"}, "notes_on_the_results": {"notes": ["In this calculation it is a metal. The moment on Y2 (0.11 μB) counts as induced, and not as a spin.", "All of one atom's couplings add up to: Fe +105 meV. In such a sum each counts as positive where it favours this order. The model fades them out between 7 and 14 Å, and each sum is of the faded ones, though the chief couplings are given whole. In the model, parallel spins lie 96 meV per spin above this order, with the structure held.", "In the model this order is stable against every small turn, so no spiral, canting or other order lies lower.", "The magnons are from linear spin-wave theory without anisotropy. The higher magnons would be broadened by the electrons' spin flips."]}, "run_times": {"this_property": ["r²SCAN single point (16 atoms, 36 k-points, spin-polarised, light settings): 29 s on 4 vCPUs (AMD EPYC).", "r²SCAN single point with exchange couplings (16 atoms, 250 k-points, spin-polarised): 45 min on 16 vCPUs (AMD EPYC).", "UppASD, classical Heisenberg Monte Carlo temperature scan with the model's ground state and spin waves (4 spins and 196 couplings per cell, supercells of some thousands of spins): 35 s on 16 vCPUs (AMD EPYC).", "Together these used 12 vCPU-hours."]}}